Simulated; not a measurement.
{"formula": "Ag2TeI4", "space_group": "I4/m", "property": "relaxed structure and formation energy", "method": {"name": "r²SCAN+rVV10", "program": "our DFT code"}, "notes": ["The values with spin–orbit coupling rest on a further run, with no atom moved. All the others leave it out. In our tests on six compounds, our DFT code and VASP differed by 0.01 eV per atom on average in the coupling's effect on the formation energy.", "The hull is built from a list of measured and predicted phases of these elements, in the same method. Most of those were relaxed by a learned potential and then loosely by DFT, which in a few left the potential's cell as it was.", "In our tests the cohesive energies of 22 transition metals missed by 0.4 eV per atom on average, and a compound carries its elements' errors in proportion.", "The formation energy is relative to fcc Ag, trigonal Te and solid I₂.", "Our list of phases has no other structure of this formula, so none was compared.", "r²SCAN+rVV10 puts Cu's and Ag's filled d levels too high, so such a compound's gap is typically 1 to 2 eV too narrow, and can close."], "structure": {"cell": {"a": 8.018, "c": 7.623}, "sites": [["Ag", "4d", 0, 0.5, 0.25], ["Te", "2a", 0, 0, 0], ["I", "8h", 0.1932, 0.3191, 0]], "relaxed_in": "r²SCAN+rVV10", "before_relaxation": {"source": "a calculated one from the Alexandria database", "space_group": "I4/m", "cell": {"a": 8.498, "c": 7.847}, "sites": [["Ag", "4d", 0, 0.5, 0.25], ["Te", "2a", 0, 0, 0], ["I", "8h", 0.1637, 0.3136, 0]]}}, "values": {"formation_energy_eV_per_atom": -0.18, "energy_above_hull_meV_per_atom": 22, "cohesive_energy_eV_per_atom": 2.27, "band_gap_eV": 1.71, "gap_is_direct": false, "least_direct_gap_eV": 1.76, "density_g_per_cm3": 5.77, "volume_Å3_per_atom": 35.0, "magnetic_order": "none", "formation_energy_with_spin_orbit_eV_per_atom": -0.17, "band_gap_with_spin_orbit_eV": 1.69, "least_direct_gap_with_spin_orbit_eV": 1.72, "dimensions_of_bonding": 3, "is_polar": false, "nearest_neighbours_Å": {"Ag–I": 2.85, "Te–I": 2.99}, "neighbours": {"Ag": "4 I at 2.85 Å [AgI₄ tetrahedron, angles 96 to 117°]", "Te": "4 I at 2.99 Å [TeI₄ square]", "I": "2 Ag at 2.85 Å and 1 Te at 2.99 Å"}, "shortest_distances_of_other_pairs_Å": {"Ag–Ag": 3.81}, "lowest_mixture_of_other_formulas": [{"formula": "AgI", "space_group": "P6_3mc", "share_of_atoms": 0.5, "formation_energy_eV_per_atom": -0.269, "structure_is_from": "the Materials Project"}, {"formula": "TeI4", "space_group": "Pnma", "share_of_atoms": 0.357, "formation_energy_eV_per_atom": -0.13, "structure_is_from": "the Materials Project"}, {"formula": "AgTe2I", "space_group": "P2_1/c", "share_of_atoms": 0.143, "formation_energy_eV_per_atom": -0.148, "structure_is_by_analogy": true}], "energy_above_that_mixture_meV_per_atom": 22}, "notes_on_the_results": {"notes": ["DFT reaches this structure both by itself and after a learned potential has taken the relaxation's first steps. No distortion of lower symmetry was looked for, except any that an order of spins or orbitals brings, so the crystal may be unstable against one.", "Through its 4 I, Ag shares edges with 2 Ag, and corners with 4 Te. Through its 4 I, Te shares corners with 8 Ag.", "No moments survive from a start with parallel spins.", "The band gap is indirect, from the zone-boundary point k = (0.5, 0.5, 0.5) to a point near k = (0.52, 0.11, 0). The least direct gap lies at a point near k = (0.52, 0.11, 0). Here k is in the reciprocal axes of the conventional cell."], "on_the_method": {"known_error": "On compounds with a large volume per atom in our tests, it missed measured formation enthalpies by 0.06 eV per atom and volumes by 1.7% on average. Its competing phases and elements may have used any of our builds. Put on one zero, their energies agreed within 0.13 meV per atom in nine of ten, but about one magnetic run in fifty ended in another state."}}, "run_times": {"relaxation_and_ground_state": ["The learned potential PET-MAD, first guess at the structure, which DFT may not use (7 atoms): 17 s on 4 vCPUs (AMD EPYC).", "Our DFT code, r²SCAN+rVV10 single point, 3 runs (7 atoms): from 6 s (3×3×3 k-mesh) to 14 s (32 k-points, spin-polarised) on 4 vCPUs, summing to 33 s.", "Our DFT code, r²SCAN+rVV10 relaxation, 3 runs (7 atoms): from 10 s (3×3×3 k-mesh, 5 steps) to 17 s (192 k-points, 4 steps) on 4 vCPUs, summing to 39 s.", "Our DFT code, r²SCAN+rVV10 single point with band energies, 2 runs (7 atoms, 32 k-points): 12 s (bands at 27 k-points) and 16 s (bands at 43 k-points) on 4 vCPUs.", "Our DFT code, r²SCAN+rVV10+SOC single point with band energies (7 atoms, 3×3×3 k-mesh, bands at 10 k-points): 11 s on 4 vCPUs (AMD EPYC 9R45).", "Together these used 8.5 vCPU-minutes."]}}